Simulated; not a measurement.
{"formula": "Ba3Sr2CaS6", "space_group": "C2/m", "property": "effective masses", "method": {"name": "r²SCAN+rVV10 without spin–orbit coupling or phonons, as the bare bands' conductivity masses, averaged over each edge's carriers at 300 K", "program": "The DFT code and BoltzTraP2 26.3.1", "known_error": "In our tests against HSE06 with spin–orbit coupling, r²SCAN's mean masses were 8% off for the electrons of 12 semiconductors and 13% off for the holes of nine, which were mostly too light."}, "notes": ["A carrier's mass is the harmonic mean over directions.", "The distance to the next band is the least at one k-point, among the states within 0.1 eV of the edge.", "Coordinates of k are in the reciprocal axes of the conventional cell.", "The remaining notes are on the crystal's structure and ground state.", "The gap in r²SCAN+rVV10 is typically 20 to 30% too narrow, by our tests."], "structure": {"cell": {"a": 7.521, "b": 13.022, "c": 7.551, "beta": 109.41}, "sites": [["Ba", "2a", 0, 0, 0], ["Ba", "4g", 0, 0.3325, 0], ["Sr", "4h", 0, 0.1666, 0.5], ["Ca", "2d", 0, 0.5, 0.5], ["S", "4i", 0.2517, 0, 0.7317], ["S", "8j", 0.2397, 0.3373, 0.731]], "relaxed_in": "r²SCAN+rVV10", "starting_structure": "a calculated one from the Alexandria database"}, "values": {"electron_mass_mₑ": 0.44, "electron_density_of_states_mass_mₑ": 1.1, "effective_density_of_conduction_states_at_300_K_per_cm3": 2.8e+19, "conduction_bottom_at": "zone-boundary point k = (0.5, 0.5, −0.5)", "distance_to_the_next_conduction_band_eV": 0.56, "hole_mass_mₑ": 1.0, "hole_masses_by_direction_mₑ": {"at 15° from a": 1.0, "across that direction": 1.0}, "hole_density_of_states_mass_mₑ": 1.4, "effective_density_of_valence_states_at_300_K_per_cm3": 4e+19, "valence_top_at": "Γ", "distance_to_the_next_valence_band_eV": 0.0}, "ground_state": {"method": "r²SCAN+rVV10", "program": "dft", "energy_above_hull_meV_per_atom": 30, "magnetic_order": "none"}, "run_times": {"this_property": ["r²SCAN+rVV10 single point with band energies, 6 runs (12 atoms, 3×3×3 k-mesh): from 8 s (bands at 55 k-points) to 24 s (bands at 297 k-points) on 16 vCPUs (AMD EPYC), summing to 95 s.", "BoltzTraP2, band interpolation and Boltzmann transport (12 atoms, 8 bands, 669 irreducible k-points): 35 s on 4 vCPUs (AMD EPYC).", "Together these used 28 vCPU-minutes."]}}